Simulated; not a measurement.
{"formula": "La2YBi3", "space_group": "P-3m1", "property": "Bader charges", "method": {"name": "r²SCAN+rVV10, with Bader's analysis of the density", "program": "our DFT code", "known_error": "In our tests on over 100 crystals, our DFT code's and VASP's mean charges of an element differed by 0.01 e in the median, and by about 0.3 e at most, in perchlorates, where our DFT code's match a calculation with all the electrons."}, "notes": ["Sites are numbered by element in the order of the structure's list, and are given only where an element's atoms differ by 0.05 e or more.", "A Bader charge is not an oxidation state: in a salt it's usually smaller, and in an alloy it also counts how the atoms share the space.", "Our own script averages the atoms' charges, and gives any maximum of the density on a bond between two like atoms of a non-metal or metalloid to those atoms.", "Electrons between the atoms, as in an electride, count as an atom's unless the density has a maximum there.", "The values leave out spin–orbit coupling."], "values": {"mean_charges_e": {"La": 1.55, "Y": 1.71, "Bi": -1.6}, "charges_of_unlike_sites_e": {"Bi1": -1.55, "Bi2": -1.63}, "mean_basin_volumes_Å3": {"La": 24.9, "Y": 18.0, "Bi": 46.6}}, "structure": {"cell": {"a": 4.61, "c": 11.272}, "sites": [["La", "2d", "1/3", "2/3", 0.3274], ["Y", "1a", 0, 0, 0], ["Bi", "1b", 0, 0, 0.5], ["Bi", "2d", "1/3", "2/3", 0.8445]], "relaxed_in": "r²SCAN+rVV10", "starting_structure": "a calculated one from the Open Quantum Materials Database"}, "ground_state": {"method": "r²SCAN+rVV10", "program": "our DFT code", "energy_above_hull_meV_per_atom": 5, "magnetic_order": "none"}, "notes_on_the_results": {"notes": ["The remaining notes are on the crystal's structure and ground state.", "Spin–orbit coupling takes the ground state's density of states at the Fermi level from 0.10 to 0.16 per eV per atom."]}, "run_times": {"this_property": ["Our DFT code, r²SCAN+rVV10 single point with Bader charges (6 atoms, 605 k-points): 25 s on 4 vCPUs (AMD EPYC)."]}}